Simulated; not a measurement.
{"formula": "Ca2Co4Ge3P", "space_group": "P4mm", "property": "orbital make-up of the electronic states", "method": {"name": "r²SCAN, with Löwdin's projections of the states", "program": "our DFT code", "known_error": "In our tests on 61 crystals, our DFT code and VASP agreed within 0.05 eV on a centre and 1 point on a share nine times in ten, but another choice of orbitals often changes a share by 10 to 60% of itself, and typically moves a centre by 0.1 eV, or by 0.3 for an early metal's d and 0.7 for a metal's p."}, "notes": ["Our DFT code projects the states on free atoms' orbitals, made orthogonal by Löwdin's method, and our own script averages over energy, so counts and shares are approximate.", "A shell's centre is the mean energy of the middle 80% of its filled states, over all its element's atoms, and its marks are the means around their 10% and 90% points. Its count includes its share of the bonds, so a formally empty shell has one too.", "Energies are from the Fermi level, and states are counted down to −12 eV, or −17 for Ge 4s, Ge 4p and P 3p. A shell may have gaps between its marks, so its centre is a mean and needn't be a level. Weight in a distant band can pull a mark far out, and the centre too.", "Densities of states are of both spins, and are converged to about 5%, except beside narrow peaks and in dips. Those at the Fermi level are averaged over about 0.1 eV, so beside a steep edge they take in its tail.", "The rest of the states lies in shells that aren't named, such as most elements' outer s, or in no orbital, as between the atoms. Most metals' empty p shells aren't projected on, so their neighbours' counts and shares take in part of that weight.", "The empty d shell of Ca is projected on for the shares, and not for the counts.", "The d shell of Ca is wide enough to take in part of the neighbours' states, so its weight at the Fermi level can be too high.", "The remaining notes are on the crystal's structure and ground state.", "r²SCAN can give a metal moments that are too large, or that the real one lacks, and can choose the wrong order."], "caution": "The crystal's structure or ground state is in some doubt; see the notes after the results.", "values": {"filled_shells": {"Co 3d": {"electrons_per_atom": 8.0, "centre_eV": -1.86, "lower_mark_eV": -3.8, "upper_mark_eV": -0.7}, "Ge 4s": {"electrons_per_atom": 1.5, "centre_eV": -9.2, "lower_mark_eV": -10.7, "upper_mark_eV": -4.8}, "Ge 4p": {"electrons_per_atom": 3.3, "centre_eV": -3.44, "lower_mark_eV": -5.9, "upper_mark_eV": -1.5}, "P 3p": {"electrons_per_atom": 3.9, "centre_eV": -4.61, "lower_mark_eV": -6.2, "upper_mark_eV": -2.0}}, "states_at_the_fermi_level_per_eV_per_atom": 0.4, "mean_states_per_eV_per_atom_in_ranges_from_the_fermi_level": {"−1.5 to 0 eV": 1.08, "−0.3 to 0 eV": 0.43, "0 to 0.3 eV": 0.44, "0 to 1.5 eV": 0.54}, "shares_at_the_fermi_level_percent": {"Co 3d": 58, "Ge 4p": 15, "Ca 3d": 11, "P 3p": 6, "Ge 4s": 2, "the rest": 8}, "states_at_the_fermi_level_per_eV_per_atom_of_its_element": {"Ca 3d": 0.21, "Co 3d": 0.58, "Ge 4s": 0.03, "Ge 4p": 0.2, "P 3p": 0.23}}, "structure": {"cell": {"a": 3.921, "c": 10.083}, "sites": [["Ca", "1a", 0, 0, 0], ["Ca", "1b", 0.5, 0.5, 0.4923], ["Co", "2c", 0.5, 0, 0.2344], ["Co", "2c", 0.5, 0, 0.7476], ["Ge", "1a", 0, 0, 0.3583], ["Ge", "1a", 0, 0, 0.6267], ["Ge", "1b", 0.5, 0.5, 0.8674], ["P", "1b", 0.5, 0.5, 0.1355]], "relaxed_in": "r²SCAN", "starting_structure": "a calculated one, made by putting other elements into a structure from the Materials Project or the Crystallography Open Database and relaxing it with the learned potential PET-OMat"}, "ground_state": {"method": "r²SCAN", "program": "our DFT code", "energy_above_hull_meV_per_atom": 0, "magnetic_order": "ferromagnetic", "kind_of_order_is_decided_in_this_method": false}, "notes_on_the_results": {"notes": ["Within 1.5 eV of the Fermi level the density of states, per eV and atom and averaged over about 0.1 eV, is highest (1.95) at −1.30 eV. It stays above half of that from −1.83 to −0.78 eV, which reaches beyond those 1.5 eV. Within 1.5 eV of the Fermi level it is lowest (0.32) at the upper end of that range.", "The remaining notes are on the crystal's structure and ground state.", "The magnetic order is undecided, since the lowest states are too close to rank with confidence."]}, "run_times": {"this_property": ["Our DFT code, r²SCAN single point with density of states, 2 runs (10 atoms, 324 k-points, 2,023-point k-mesh for the density of states, spin-polarised): 63 to 68 s each on 16 vCPUs (AMD EPYC).", "Of these, the runs added for the analysis of the shells (methods run: r²SCAN) used 18 vCPU-minutes.", "Of these, the runs added for the analysis of the Fermi level (methods run: r²SCAN) used 17 vCPU-minutes.", "A calculation may also rest on runs that weren't added for it."]}}